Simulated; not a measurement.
{"formula": "Cu2MnIn", "space_group": "Fm-3m", "property": "magnetic moments under pressure", "method": {"name": "r²SCAN, from cells of slightly less and more volume with the shape and atoms relaxed, at 0 K", "program": "dft", "known_error": "In our tests of r²SCAN on three strongly magnetic metals, the net moment's fall with pressure was within 12% of the measured one in two of them, but three times too small in YFe₂, and in 29 crystals whose d ln m/d ln V was 1 or more, another meta-GGA found no magnetic order in half, and typically differed by a factor of two in the rest."}, "notes": ["The remaining notes are on the crystal's structure and ground state.", "r²SCAN can give a metal moments that are too large, or that the real one lacks, and can choose the wrong order."], "structure": {"cell": {"a": 6.171}, "sites": [["Cu", "8c", 0.25, 0.25, 0.25], ["Mn", "4a", 0, 0, 0], ["In", "4b", 0.5, 0.5, 0.5]], "relaxed_in": "r²SCAN", "starting_structure": "a measured one from the Crystallography Open Database"}, "values": {"log_moment_slope_with_log_volume": 0.37, "hydrostatic_bulk_modulus_GPa": 112}, "ground_state": {"method": "r²SCAN", "program": "dft", "energy_above_hull_meV_per_atom": 25, "magnetic_order": "ferromagnetic"}, "notes_on_the_results": {"notes": ["With 2% less and more volume (steps of 0.02 in ln V), and the shape and atoms relaxed, in the same magnetic order, the pressure changes by +2.35 and −2.14 GPa, which is a bulk modulus of 112 GPa.", "The integral of the spin density's size, which is 1.15 μB per atom, changes by −0.77% when squeezed and by +0.71% when stretched, so d ln m/d ln V is 0.37. The net moment changes by −0.029 and +0.026 μB per formula unit."]}, "run_times": {"this_property": ["r²SCAN relaxation in a fixed cell, 3 runs (4 atoms, 15×15×15 k-mesh, spin-polarised, 1 step): 13 to 17 s each on 16 vCPUs (AMD EPYC), summing to 43 s."]}}